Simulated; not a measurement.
{"formula": "ThRuGa2", "space_group": "P2_1/m", "property": "relaxed structure and formation energy", "method": {"name": "r²SCAN", "program": "our DFT code", "known_error": "On alloys and other crystals with few anions or none in our tests, it missed measured formation enthalpies by 0.05 eV per atom and volumes by 1.5% on average. Its competing phases and elements may have used any of our builds. Put on one zero, their energies agreed within 0.13 meV per atom in nine of ten, but about one magnetic run in fifty ended in another state."}, "notes": ["A learned potential took the relaxation's first steps, and DFT finished it. No distortion of lower symmetry was looked for, except any that an order of spins or orbitals brings, so the crystal may be unstable against one.", "The values with spin–orbit coupling rest on a further run, with no atom moved. All the others leave it out. In our tests on ThN and ThTe, the coupling raised the formation energy by 0.01 eV per atom in our DFT code, but by 0.06 and 0.03 in VASP.", "The hull is built from a list of measured and predicted phases of these elements, in the same method. Most of those were relaxed by a learned potential and then loosely by DFT, which in a few left the potential's cell as it was.", "In our tests the cohesive energies of 22 transition metals missed by 0.4 eV per atom on average, and a compound carries its elements' errors in proportion.", "In our tests the cohesive energies of Th to Cm missed by up to 1 eV per atom.", "The states at the Fermi level are averaged over about 0.1 eV.", "The formation energy is relative to fcc Th, hcp Ru and α-Ga.", "Our list of phases has no other structure of this formula, so none was compared.", "Thorium has no stable isotope, so this crystal is radioactive."], "structure": {"cell": {"a": 4.38, "b": 7.067, "c": 5.21, "beta": 107.6}, "sites": [["Th", "2e", 0.0436, 0.25, 0.1537], ["Ru", "2e", 0.8623, 0.25, 0.6057], ["Ga", "4f", 0.3986, 0.0564, 0.718]], "relaxed_in": "r²SCAN", "before_relaxation": {"source": "a calculated one from the Open Quantum Materials Database", "space_group": "P2_1/m", "cell": {"a": 4.39, "b": 7.113, "c": 5.25, "beta": 108.13}, "sites": [["Th", "2e", 0.0472, 0.25, 0.154], ["Ru", "2e", 0.8589, 0.25, 0.605], ["Ga", "4f", 0.3967, 0.0552, 0.7199]]}}, "values": {"formation_energy_eV_per_atom": -0.63, "energy_above_hull_meV_per_atom": 13, "cohesive_energy_eV_per_atom": 5.11, "band_gap_eV": 0.0, "states_at_fermi_level_per_eV_per_atom": 0.41, "unenhanced_sommerfeld_coefficient_mJ_per_K2_per_mol_of_atoms": 0.96, "density_g_per_cm3": 10.21, "volume_Å3_per_atom": 19.22, "magnetic_order": "none", "formation_energy_with_spin_orbit_eV_per_atom": -0.627, "band_gap_with_spin_orbit_eV": 0.0, "states_at_fermi_level_with_spin_orbit_per_eV_per_atom": 0.41, "dimensions_of_bonding": 3, "is_polar": false, "nearest_neighbours_Å": {"Ru–Ga": 2.63, "Th–Ru": 2.7}, "neighbours": {"Th": "2 Ru at 2.70 and 2.72 Å (148° apart), 10 Ga at 3.11 to 3.40 Å and 2 Th at 3.85 Å [3 more Ru at 3.65 to 3.73 Å]", "Ru": "6 Ga (2 at 2.63, 2 at 2.66 and 2 at 2.77 Å) and 2 Th at 2.70 and 2.72 Å", "Ga": "3 Ru (1 at 2.63, 1 at 2.66 and 1 at 2.77 Å), 3 Ga (1 at 2.74, 1 at 2.79 and 1 at 2.91 Å) and 5 Th at 3.11 to 3.40 Å"}, "shortest_distances_of_other_pairs_Å": {"Ru–Ru": 3.99}, "lowest_mixture_of_other_formulas": [{"formula": "Th2Ru3Ga5", "space_group": "Ibam", "share_of_atoms": 0.625, "formation_energy_eV_per_atom": -0.604, "structure_is_from": "Alexandria"}, {"formula": "ThGa2", "space_group": "I4_1/amd", "share_of_atoms": 0.188, "formation_energy_eV_per_atom": -0.741, "structure_is_from": "the Materials Project"}, {"formula": "ThRuGa", "space_group": "C2/m", "share_of_atoms": 0.188, "formation_energy_eV_per_atom": -0.678, "structure_is_from": "Alexandria"}], "energy_above_that_mixture_meV_per_atom": 13}, "notes_on_the_results": {"notes": ["The relaxed crystal is itself among the listed phases, one from Alexandria.", "No lower state came from starting with parallel or opposed spins."]}, "run_times": {"relaxation_and_ground_state": ["The learned potential PET-MAD, first guess at the structure, which DFT may not use (8 atoms): 13 s on 4 vCPUs (AMD EPYC).", "Our DFT code, r²SCAN single point, 7 runs (8 atoms): from 18 s (210 k-points, light settings) to 60 s (210 k-points, spin-polarised, light settings) on 4 vCPUs (Intel Xeon), summing to 4.3 min.", "Our DFT code, r²SCAN single point, 5 runs: from 11 s (8 atoms, 600 k-points) to 28 s (16 atoms, 120 k-points, spin-polarised, light settings) on 16 vCPUs (Intel Xeon), summing to 1.8 min.", "Our DFT code, r²SCAN relaxation (8 atoms, 252 k-points, 7 steps): 20 s on 16 vCPUs (Intel Xeon).", "Our DFT code, r²SCAN single point with band energies (8 atoms, 280 k-points, bands at 438 k-points): 11 s on 16 vCPUs (Intel Xeon).", "Our DFT code, r²SCAN single point with density of states (8 atoms, 126 k-points, 1,008-point k-mesh for the density of states): 17 s on 16 vCPUs (Intel Xeon).", "Our DFT code, r²SCAN+SOC single point with density of states (8 atoms, 126 k-points, 1,008-point k-mesh for the density of states): 76 s on 16 vCPUs (Intel Xeon).", "Together these used 81 vCPU-minutes."]}}